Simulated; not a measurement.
{"series": "Permittivity and gap: anatase TiO₂ with 1 Al for Ti in 8 formula units, made neutral, in the lowest arrangement found, stress-free", "what_changes": "what makes it neutral", "about": "These values are gathered from the members' own records, and the series may have further members that aren't given here. A pair of members is compared in the methods that have both. The methods disagree on it if two put it in opposite orders, each by more than any stated margin, and it's otherwise too close to tell if one is within that margin. Signs are counted likewise. A percentage is null where the mean size is within the margin. Agreement between methods doesn't show that they're right.", "quantities": [{"quantity": "1000 over the mean static permittivity", "methods_and_checks": ["DFT in VASP at 0 K, in small ordered cells, from structures that the learned potential PET-MAD proposed. Each functional has its own relaxations. A ferroelectric cell's permittivity is that of one frozen domain. So a dopant or strain that makes it more polar can lower it here, and yet raise it at room temperature, by bringing the Curie point nearer. No such permittivity has a check against measurements. Of the checks against measurements that bear on such cells, r²SCAN+rVV10 passed 1 and missed 3, as the members' records say. It missed the check of changes with doping and alloying. A doped cell is one arrangement in one shape of cell, either of which can decide the sign of a change."], "members": [{"member": "1 Cl for O", "note": "By formal charges, its ions' shifts give a polarisation in µC/cm² of 7.9 in r²SCAN+rVV10, 7.7 in PBEsol and 7.4 in the LDA. Its own record lists a doubt.", "r²SCAN+rVV10": 24.0, "PBEsol": 22.3, "LDA": 23.4}, {"member": "1 F for O", "note": "By formal charges, its ions' shifts give a polarisation in µC/cm² of 7.6 in r²SCAN+rVV10, 7.7 in PBEsol and 7.1 in the LDA.", "r²SCAN+rVV10": 25.5, "PBEsol": 23.1, "LDA": 27.7}, {"member": "1 P for Ti", "note": "By formal charges, its ions' shifts give a polarisation in µC/cm² of 20 in r²SCAN+rVV10, 18.7 in PBEsol and 19.4 in the LDA. Its own record lists a doubt.", "r²SCAN+rVV10": 33.0, "PBEsol": 31.8, "LDA": 35.7}, {"member": "1 Sb for Ti", "note": "As the cell repeats, its added Al and Sb atoms form endless sheets of sites under 4 Å apart.", "r²SCAN+rVV10": 32.2, "PBEsol": 30.1, "LDA": 34.2}, {"member": "1 Ta for Ti", "note": "As the cell repeats, its added Al and Ta atoms form endless sheets of sites under 4 Å apart.", "r²SCAN+rVV10": 27.5, "PBEsol": 25.3, "LDA": 28.9}, {"member": "1 V for Ti", "note": "As the cell repeats, its added Al and V atoms form endless sheets of sites under 4 Å apart. By formal charges, its ions' shifts give a polarisation in µC/cm² of 3.5 in r²SCAN+rVV10, 2 in PBEsol and 0 in the LDA. Its own record lists a doubt.", "r²SCAN+rVV10": 18.0, "PBEsol": 10.8, "LDA": 17.1}, {"member": "1 interstitial H", "note": "By formal charges, its ions' shifts give a polarisation in µC/cm² of 5.1 in r²SCAN+rVV10, 5 in PBEsol and 4.6 in the LDA.", "r²SCAN+rVV10": 25.1, "PBEsol": 23.0, "LDA": 27.4}, {"member": "1 interstitial Li", "note": "As the cell repeats, its added Al and Li atoms form endless rows of sites under 4 Å apart.", "r²SCAN+rVV10": 20.8, "PBEsol": 18.7, "LDA": 22.5}], "agreement": {"margin": 0.5, "all methods": {"on_each_member's_sign": {"agree": 8, "disagree": 0}, "on_each_pair's_order": {"agree": 27, "disagree": 0, "too_close_to_tell": 1}}, "PBEsol against r²SCAN+rVV10": {"on_each_member's_sign": {"agree": 8, "disagree": 0}, "on_each_pair's_order": {"agree": 27, "disagree": 0, "too_close_to_tell": 1}, "mean_difference": -2.62, "mean_absolute_difference_as_percent_of_the_mean_size": 10.2, "mean_absolute_difference_in_changes_between_members_as_percent_of_their_mean_size": 26.5}, "LDA against r²SCAN+rVV10": {"on_each_member's_sign": {"agree": 8, "disagree": 0}, "on_each_pair's_order": {"agree": 27, "disagree": 0, "too_close_to_tell": 1}, "mean_difference": 1.35, "mean_absolute_difference_as_percent_of_the_mean_size": 6.7, "mean_absolute_difference_in_changes_between_members_as_percent_of_their_mean_size": 24.5}}}, {"quantity": "the permittivity between fields of ±1 MV/cm along the most polarisable axis", "methods_and_checks": ["DFT in VASP at 0 K, in small ordered cells, from structures that the learned potential PET-MAD proposed. Each functional has its own relaxations. Of the checks against measurements that bear on such cells, r²SCAN+rVV10 passed none and missed 1, as the members' records say. A doped cell is one arrangement in one shape of cell, either of which can decide the sign of a change."], "members": [{"member": "1 Cl for O", "note": "Its own record lists a doubt.", "r²SCAN+rVV10": 56.4, "PBEsol": 61.0, "LDA": 69.4}, {"member": "1 F for O", "r²SCAN+rVV10": 47.5, "PBEsol": 53.4, "LDA": 42.9}, {"member": "1 P for Ti", "note": "Its own record lists a doubt.", "r²SCAN+rVV10": 41.4, "PBEsol": 41.8, "LDA": 35.4}, {"member": "1 Sb for Ti", "note": "As the cell repeats, its added Al and Sb atoms form endless sheets of sites under 4 Å apart.", "r²SCAN+rVV10": 37.3, "PBEsol": 40.0, "LDA": 34.6}, {"member": "1 Ta for Ti", "note": "As the cell repeats, its added Al and Ta atoms form endless sheets of sites under 4 Å apart.", "r²SCAN+rVV10": 42.8, "PBEsol": 46.7, "LDA": 40.4}, {"member": "1 V for Ti", "note": "As the cell repeats, its added Al and V atoms form endless sheets of sites under 4 Å apart. The field switches it in r²SCAN+rVV10 and PBEsol. Its own record lists a doubt.", "r²SCAN+rVV10": 98.8, "PBEsol": 95.0, "LDA": 65.7}, {"member": "1 interstitial H", "r²SCAN+rVV10": 50.0, "PBEsol": 54.9, "LDA": 44.2}, {"member": "1 interstitial Li", "note": "As the cell repeats, its added Al and Li atoms form endless rows of sites under 4 Å apart.", "r²SCAN+rVV10": 55.4, "PBEsol": 62.5, "LDA": 50.4}], "agreement": {"margin": 2.0, "all methods": {"on_each_member's_sign": {"agree": 8, "disagree": 0}, "on_each_pair's_order": {"agree": 23, "disagree": 1, "too_close_to_tell": 4}}, "PBEsol against r²SCAN+rVV10": {"on_each_member's_sign": {"agree": 8, "disagree": 0}, "on_each_pair's_order": {"agree": 24, "disagree": 0, "too_close_to_tell": 4}, "mean_difference": 3.21, "mean_absolute_difference_as_percent_of_the_mean_size": 7.8, "mean_absolute_difference_in_changes_between_members_as_percent_of_their_mean_size": 20.4}, "LDA against r²SCAN+rVV10": {"on_each_member's_sign": {"agree": 8, "disagree": 0}, "on_each_pair's_order": {"agree": 23, "disagree": 1, "too_close_to_tell": 4}, "mean_difference": -5.82, "mean_absolute_difference_as_percent_of_the_mean_size": 16.9, "mean_absolute_difference_in_changes_between_members_as_percent_of_their_mean_size": 64.2}}}, {"quantity": "the gap, in eV", "methods_and_checks": ["DFT in VASP at 0 K, in small ordered cells, from structures that the learned potential PET-MAD proposed. Each functional has its own relaxations, but for the hybrids and any G₀W₀, which are on the r²SCAN+rVV10 structures. Of the checks against measurements that bear on such cells, HSE06 passed 1 and missed none, as the members' records say. A doped cell is one arrangement in one shape of cell, either of which can decide the sign of a change."], "members": [{"member": "1 Cl for O", "note": "Its own record lists a doubt.", "r²SCAN+rVV10": 2.56, "PBEsol": 2.16, "LDA": 2.02, "HSE06": 3.69, "dielectric-dependent hybrid": 3.65}, {"member": "1 F for O", "r²SCAN+rVV10": 2.53, "PBEsol": 2.13, "LDA": 2.1, "HSE06": 3.7, "dielectric-dependent hybrid": 3.67}, {"member": "1 P for Ti", "note": "Its own record lists a doubt.", "r²SCAN+rVV10": 2.49, "PBEsol": 2.1, "LDA": 2.07, "HSE06": 3.62, "dielectric-dependent hybrid": 3.77}, {"member": "1 Sb for Ti", "note": "As the cell repeats, its added Al and Sb atoms form endless sheets of sites under 4 Å apart.", "r²SCAN+rVV10": 2.52, "PBEsol": 2.15, "LDA": 2.12, "HSE06": 3.73, "dielectric-dependent hybrid": 3.71}, {"member": "1 Ta for Ti", "note": "As the cell repeats, its added Al and Ta atoms form endless sheets of sites under 4 Å apart.", "r²SCAN+rVV10": 2.52, "PBEsol": 2.14, "LDA": 2.12, "HSE06": 3.69, "dielectric-dependent hybrid": 3.64}, {"member": "1 V for Ti", "note": "As the cell repeats, its added Al and V atoms form endless sheets of sites under 4 Å apart. Its own record lists a doubt.", "r²SCAN+rVV10": 1.99, "PBEsol": 1.74, "LDA": 1.71, "HSE06": 3.1, "dielectric-dependent hybrid": 3.0}, {"member": "1 interstitial H", "r²SCAN+rVV10": 2.51, "PBEsol": 2.11, "LDA": 2.09, "HSE06": 3.67, "dielectric-dependent hybrid": 3.6}, {"member": "1 interstitial Li", "note": "As the cell repeats, its added Al and Li atoms form endless rows of sites under 4 Å apart.", "r²SCAN+rVV10": 2.46, "PBEsol": 2.06, "LDA": 2.03, "HSE06": 3.61, "dielectric-dependent hybrid": 3.53}], "agreement": {"margin": 0.02, "all methods": {"on_each_member's_sign": {"agree": 8, "disagree": 0}, "on_each_pair's_order": {"agree": 11, "disagree": 9, "too_close_to_tell": 8}}, "PBEsol against r²SCAN+rVV10": {"on_each_member's_sign": {"agree": 8, "disagree": 0}, "on_each_pair's_order": {"agree": 19, "disagree": 0, "too_close_to_tell": 9}, "mean_difference": -0.374, "mean_absolute_difference_as_percent_of_the_mean_size": 15.3, "mean_absolute_difference_in_changes_between_members_as_percent_of_their_mean_size": 28.6}, "LDA against r²SCAN+rVV10": {"on_each_member's_sign": {"agree": 8, "disagree": 0}, "on_each_pair's_order": {"agree": 15, "disagree": 5, "too_close_to_tell": 8}, "mean_difference": -0.415, "mean_absolute_difference_as_percent_of_the_mean_size": 17.0, "mean_absolute_difference_in_changes_between_members_as_percent_of_their_mean_size": 46.4}, "HSE06 against r²SCAN+rVV10": {"on_each_member's_sign": {"agree": 8, "disagree": 0}, "on_each_pair's_order": {"agree": 16, "disagree": 1, "too_close_to_tell": 11}, "mean_difference": 1.15, "mean_absolute_difference_as_percent_of_the_mean_size": 47.1, "mean_absolute_difference_in_changes_between_members_as_percent_of_their_mean_size": 23.2}, "dielectric-dependent hybrid against r²SCAN+rVV10": {"on_each_member's_sign": {"agree": 8, "disagree": 0}, "on_each_pair's_order": {"agree": 14, "disagree": 5, "too_close_to_tell": 9}, "mean_difference": 1.12, "mean_absolute_difference_as_percent_of_the_mean_size": 45.9, "mean_absolute_difference_in_changes_between_members_as_percent_of_their_mean_size": 60.1}}}]}